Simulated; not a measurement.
{"material": "amorphous SiO₂/largely crystalline HfO₂ with an oxide layer of Sr, at 3.6×10¹⁴ cations/cm²", "family": "thinner and thicker dipole layers between amorphous silica and largely crystalline hafnia", "design": {"dopant": "Sr", "codopant": null, "share": 50, "cations": 4}, "added_cations_1e14_per_cm2": {"Sr": 3.63}, "method": "Learned potentials made this structure. NEP89 quenched the two films, and PET-MAD relaxed them, and then, with every mass set to 25 u, melted the middle of the stack at 5000 K, held it at 3200 K for 4.5 ps, cooled it to 1400 K in 9 ps and then to 100 K, and relaxed it. r²SCAN at 500 eV (PAW, Γ point, dipole correction) then relaxed it for up to 12 steps, towards 0.12 eV/Å. Atoms tagged 0 stayed where the potentials put them, and those tagged 2 moved as one body. The undoped stacks' and crystalline oxides' values were calculated beforehand in the DFT code, with the same PAW files. A threshold shift is the vacuum step of a blank, which is the same stack with a layer of HfO₂, less this stack's. The blank's layer has as many cations as this one. What HSE06 adds to the blank is taken from a blank with eight. No cell was tested for whether bonds still join the silica to the hafnia.", "check_against_measurements": "At this dose the method failed its check. With La, Al and Y, mean shifts from the blank were 0.165 V off, where predicting no shift gives 0.166, though the three came out in the measured order. From the stack with no layer, which wasn't the check's zero, they were 0.05 V off. The measured values were interpolated or scaled from other doses, and the other elements and quantities are unchecked at this one. Measured with Sr alone, in other stacks: the most negative of five caps of unknown dose (Kirsch et al., Applied Physics Letters, 2008), whose shifts were 0.25 to 0.6 V in size (Sivasubramani et al., VLSI Symposium 2007).", "limits": "There is no silicon channel, gate metal or fixed charge, and the layer was put at the interface by hand. The potentials have no explicit long-range electrostatics. PET-MAD's energies favour large dipoles more than r²SCAN's do, so it probably exaggerates differences between layers. The slab's free faces can set its gap. The melt's height is fixed by an assumed volume for each oxide, which the added thickness mostly repeats.", "note": "This is one small glass. Its step scatters from glass to glass by 0.6 to 1.2 V, depending on the layer, so only the mean of many is a prediction. A state's shares are as the DFT code divides it among the atoms, and another division would give other shares.", "zero_of_the_shifts": "The blank only adds HfO₂ to HfO₂, which should shift nothing, yet its vacuum step lies 0.21 ± 0.05 V from that of the stack with no layer, for an unknown cause. So the zero of these shifts is unsure by about that much, and those from the blank were mostly more negative than the measured ones.", "threshold_shift_of_all_cells_V": {"mean": -0.639, "standard_error": 0.076, "cells": 128, "mean_from_the_stack_with_no_layer": -0.425}, "r2SCAN": {"vacuum_step_hafnia_less_silica_eV": -0.858, "slab_gap_eV": 4.4, "highest_filled_state_shares": {"O": 0.95, "Si": 0.0, "Hf": 0.05, "Sr": 0.0}, "lowest_empty_state_shares": {"O": 0.41, "Si": 0.0, "Hf": 0.57, "Sr": 0.01}, "threshold_shift_V": -0.37, "largest_force_left_eV_per_angstrom": 0.117, "dopants": {"Sr": {"effective_coordination_number": 5.12, "oxygen_bond_angstrom": 2.536, "share_of_its_oxygens_on_Si": 0.58, "share_of_its_oxygens_on_Hf": 0.74}}, "Si_O_Si_bridges": 42, "oxygens_on_one_Si": 12, "O_O_bonds": 0}, "structure_from_the_learned_potentials": {"cell_angstrom": [10.5, 10.5, 28.0], "elements": "O Si Si O O O Si O O O O Si O Si Si O Si Si O O O Si Si O O O O O O O O O Si O O O Si Si O O O Si O O O O Si O Si O Si O O O O Si O O Si Si O O Si Si O O Si O Si O O O Hf O O Hf O O Hf O O O Hf Hf Hf O O Hf O O Hf O O Hf O O O Hf O O O O O O Hf Hf O O O O O O O O O O O Hf Hf O O O O O O Hf Hf O O Hf O O Hf Hf Hf O O O O Hf O Hf Hf Hf Sr O Sr O Sr O Sr O", "tags": "11011110011110101111101110110111100101000000001100000110011111001001000012212211222112212211122211111112211121121222122111212212221122222111122111111111", "positions_angstrom": [[1.248, 2.511, 10.005], [1.611, 8.126, 9.633], [0.545, 3.571, 9.032], [1.052, 3.651, 12.566], [0.0, 4.7, 10.038], [7.444, 2.083, 15.171], [4.733, 2.033, 11.962], [4.433, 6.752, 5.445], [5.133, 9.379, 5.941], [0.341, 9.268, 12.858], [4.83, 5.452, 9.673], [9.997, 6.066, 10.7], [8.872, 10.488, 14.099], [8.955, 9.348, 7.081], [4.605, 7.38, 14.121], [5.259, 4.156, 5.501], [7.574, 6.657, 13.254], [9.519, 9.0, 13.821], [8.136, 5.585, 14.347], [5.265, 1.137, 10.664], [8.428, 3.55, 12.467], [8.358, 6.497, 8.335], [0.639, 10.205, 11.54], [5.812, 3.296, 12.194], [3.334, 2.778, 11.505], [4.256, 7.725, 7.882], [8.679, 6.538, 9.908], [9.978, 5.855, 12.277], [6.817, 6.023, 8.259], [4.492, 1.289, 13.334], [8.494, 8.0, 13.026], [6.249, 7.358, 13.915], [6.245, 0.549, 9.525], [9.848, 2.943, 8.057], [9.446, 10.3, 8.295], [3.606, 8.138, 13.115], [4.066, 5.213, 5.879], [1.73, 2.545, 11.599], [5.896, 3.523, 7.911], [5.955, 1.586, 5.986], [10.474, 4.151, 5.768], [6.244, 3.152, 6.365], [1.408, 8.662, 8.118], [2.59, 8.597, 5.878], [10.284, 9.016, 6.156], [8.441, 7.936, 7.655], [7.155, 4.121, 11.687], [9.721, 0.097, 10.836], [6.064, 0.06, 6.599], [7.864, 3.404, 6.179], [1.165, 8.214, 6.585], [2.559, 4.74, 5.431], [1.379, 4.453, 7.934], [7.644, 1.466, 9.381], [1.392, 1.02, 12.131], [1.242, 4.994, 6.383], [0.971, 6.608, 6.414], [2.721, 6.908, 9.669], [8.855, 1.306, 15.056], [8.612, 0.148, 9.651], [7.231, 9.742, 9.928], [7.114, 4.092, 10.079], [9.262, 3.897, 6.843], [3.867, 6.323, 8.672], [1.719, 9.46, 10.561], [5.434, 0.229, 8.099], [4.122, 8.143, 6.284], [0.456, 7.339, 10.43], [6.134, 4.733, 8.972], [9.126, 5.378, 7.485], [7.634, 10.082, 6.442], [3.843, 5.244, 7.478], [3.757, 2.204, 17.416], [5.539, 7.613, 20.752], [5.538, 10.336, 20.559], [0.288, 2.317, 17.185], [9.038, 7.612, 20.751], [7.29, 5.126, 22.513], [0.404, 6.991, 16.458], [9.171, 6.168, 16.943], [9.041, 10.336, 20.559], [0.288, 2.686, 22.564], [9.038, 3.834, 22.14], [8.997, 4.914, 18.465], [7.164, 2.28, 17.25], [3.788, 5.127, 22.514], [9.037, 2.362, 20.751], [3.694, 7.284, 17.108], [3.788, 7.935, 22.566], [7.288, 2.685, 22.569], [9.02, 10.098, 18.442], [2.06, 3.28, 16.911], [2.15, 0.769, 16.794], [9.04, 9.083, 22.142], [0.289, 7.935, 22.565], [0.289, 10.377, 22.516], [0.267, 0.94, 18.765], [2.004, 4.789, 18.491], [10.095, 2.376, 14.863], [4.107, 5.843, 14.216], [5.433, 3.369, 16.834], [7.277, 9.116, 18.032], [0.296, 3.655, 18.691], [0.288, 5.127, 22.514], [2.039, 3.833, 22.14], [9.888, 4.354, 13.73], [3.773, 6.248, 18.931], [7.187, 3.721, 18.663], [7.288, 10.376, 22.516], [3.759, 0.936, 18.955], [5.43, 0.864, 16.976], [9.04, 5.086, 20.556], [3.801, 3.687, 18.767], [2.039, 10.336, 20.559], [5.539, 5.087, 20.558], [5.539, 2.362, 20.753], [7.32, 1.017, 18.892], [5.539, 3.833, 22.14], [7.288, 6.498, 21.04], [4.552, 8.278, 15.518], [0.467, 5.664, 14.821], [0.386, 6.174, 18.852], [2.039, 2.361, 20.751], [7.268, 6.189, 18.93], [3.789, 2.686, 22.566], [3.788, 1.246, 21.042], [5.554, 4.928, 18.463], [7.289, 7.935, 22.568], [2.038, 5.087, 20.557], [2.039, 9.083, 22.141], [8.989, 3.322, 17.071], [3.907, 8.943, 18.317], [0.288, 6.497, 21.039], [5.54, 9.083, 22.142], [0.287, 1.247, 21.041], [2.038, 7.613, 20.749], [3.788, 10.377, 22.517], [2.181, 5.965, 16.85], [1.996, 8.481, 16.669], [1.915, 9.878, 18.208], [6.971, 5.723, 12.059], [7.288, 1.247, 21.042], [3.788, 6.498, 21.04], [5.557, 10.113, 18.493], [3.097, 10.151, 14.387], [0.039, 8.911, 18.159], [2.119, 6.132, 12.853], [9.918, 8.344, 15.23], [5.802, 4.158, 14.589], [5.373, 6.093, 16.847], [7.291, 7.427, 16.333], [9.08, 0.755, 16.664]]}, "structure_after_r2SCAN": {"cell_angstrom": [10.5, 10.5, 28.0], "elements": "O Si Si O O O Si O O O O Si O Si Si O Si Si O O O Si Si O O O O O O O O O Si O O O Si Si O O O Si O O O O Si O Si O Si O O O O Si O O Si Si O O Si Si O O Si O Si O O O Hf O O Hf O O Hf O O O Hf Hf Hf O O Hf O O Hf O O Hf O O O Hf O O O O O O Hf Hf O O O O O O O O O O O Hf Hf O O O O O O Hf Hf O O Hf O O Hf Hf Hf O O O O Hf O Hf Hf Hf Sr O Sr O Sr O Sr O", "tags": "11011110011110101111101110110111100101000000001100000110011111001001000012212211222112212211122211111112211121121222122111212212221122222111122111111111", "positions_angstrom": [[1.25, 2.498, 9.987], [1.616, 8.12, 9.626], [0.545, 3.571, 9.032], [1.072, 3.61, 12.526], [0.008, 4.704, 10.023], [7.409, 1.952, 14.983], [4.736, 1.967, 11.936], [4.433, 6.752, 5.445], [5.133, 9.379, 5.941], [0.344, 9.172, 12.804], [4.832, 5.452, 9.673], [9.987, 6.061, 10.677], [8.829, 10.377, 13.911], [8.955, 9.348, 7.081], [4.602, 7.34, 13.976], [5.259, 4.156, 5.501], [7.569, 6.564, 13.14], [9.485, 8.885, 13.718], [8.107, 5.491, 14.242], [5.253, 1.022, 10.677], [8.464, 3.456, 12.359], [8.358, 6.497, 8.335], [0.632, 10.167, 11.528], [5.828, 3.216, 12.109], [3.344, 2.705, 11.463], [4.256, 7.725, 7.882], [8.669, 6.546, 9.905], [9.967, 5.81, 12.241], [6.817, 6.023, 8.259], [4.491, 1.286, 13.339], [8.479, 7.906, 12.879], [6.238, 7.266, 13.78], [6.246, 0.489, 9.528], [9.848, 2.943, 8.057], [9.446, 10.3, 8.295], [3.62, 8.123, 12.98], [4.066, 5.213, 5.879], [1.741, 2.496, 11.571], [5.896, 3.523, 7.911], [5.955, 1.586, 5.986], [10.474, 4.151, 5.768], [6.244, 3.152, 6.365], [1.408, 8.662, 8.118], [2.59, 8.597, 5.878], [10.284, 9.016, 6.156], [8.441, 7.936, 7.655], [7.178, 4.026, 11.613], [9.715, 0.069, 10.831], [6.064, 0.06, 6.599], [7.864, 3.404, 6.179], [1.165, 8.214, 6.585], [2.559, 4.74, 5.431], [1.379, 4.453, 7.934], [7.627, 1.432, 9.406], [1.382, 0.981, 12.122], [1.242, 4.994, 6.383], [0.971, 6.608, 6.414], [2.718, 6.899, 9.664], [8.818, 1.179, 14.879], [8.606, 0.12, 9.65], [7.24, 9.685, 9.89], [7.145, 4.044, 10.01], [9.262, 3.897, 6.843], [3.867, 6.323, 8.672], [1.726, 9.455, 10.544], [5.434, 0.229, 8.099], [4.122, 8.143, 6.284], [0.452, 7.333, 10.405], [6.134, 4.733, 8.972], [9.126, 5.378, 7.485], [7.634, 10.082, 6.442], [3.843, 5.244, 7.478], [3.707, 2.009, 17.221], [5.492, 7.373, 20.544], [5.491, 10.096, 20.351], [0.249, 2.116, 16.995], [8.991, 7.372, 20.543], [7.243, 4.886, 22.305], [0.356, 6.869, 16.385], [9.138, 5.962, 16.778], [8.994, 10.096, 20.351], [0.241, 2.446, 22.355], [8.991, 3.593, 21.932], [8.948, 4.687, 18.268], [7.105, 2.072, 17.056], [3.74, 4.887, 22.306], [8.99, 2.122, 20.543], [3.662, 7.077, 16.902], [3.741, 7.695, 22.358], [7.241, 2.445, 22.361], [8.985, 9.89, 18.239], [2.013, 3.094, 16.709], [2.107, 0.578, 16.602], [8.993, 8.842, 21.934], [0.242, 7.694, 22.357], [0.242, 10.137, 22.308], [0.223, 0.715, 18.566], [1.963, 4.583, 18.283], [10.076, 2.234, 14.722], [4.034, 5.83, 14.108], [5.378, 3.172, 16.652], [7.239, 8.916, 17.844], [0.258, 3.446, 18.499], [0.24, 4.887, 22.306], [1.992, 3.592, 21.932], [9.882, 4.265, 13.662], [3.738, 6.028, 18.715], [7.131, 3.492, 18.472], [7.241, 10.135, 22.308], [3.691, 0.705, 18.74], [5.377, 0.666, 16.778], [8.993, 4.846, 20.348], [3.747, 3.461, 18.581], [1.992, 10.095, 20.351], [5.492, 4.847, 20.349], [5.492, 2.122, 20.545], [7.275, 0.797, 18.687], [5.492, 3.593, 21.932], [7.241, 6.258, 20.832], [4.571, 8.186, 15.401], [0.444, 5.591, 14.706], [0.354, 5.974, 18.652], [1.992, 2.121, 20.543], [7.21, 5.969, 18.71], [3.742, 2.446, 22.358], [3.741, 1.006, 20.834], [5.503, 4.707, 18.26], [7.242, 7.694, 22.359], [1.991, 4.846, 20.349], [1.992, 8.842, 21.933], [8.942, 3.12, 16.895], [3.876, 8.719, 18.136], [0.241, 6.257, 20.831], [5.492, 8.843, 21.934], [0.24, 1.006, 20.832], [1.991, 7.373, 20.541], [3.741, 10.136, 22.309], [2.129, 5.795, 16.674], [1.983, 8.317, 16.471], [1.9, 9.693, 18.025], [6.963, 5.621, 11.966], [7.241, 1.007, 20.834], [3.741, 6.258, 20.831], [5.518, 9.899, 18.284], [3.131, 10.084, 14.328], [0.0, 8.691, 17.95], [2.056, 6.139, 12.768], [9.825, 8.221, 15.135], [5.705, 4.119, 14.481], [5.328, 5.868, 16.624], [7.27, 7.205, 16.2], [9.03, 0.578, 16.465]]}, "run_times": ["melt and quench of 2 cells with the learned potential PET-MAD, 64 runs (152 atoms): 2,214 to 6,472 s each on 4 vCPUs (AMD EPYC, Intel Xeon).", "r²SCAN relaxation, 128 runs (152 atoms): 79 to 532 s each on 16 vCPUs (AMD EPYC, Intel Xeon).", "HSE06 single point, 4 runs (152 atoms): 392 to 471 s each on 16 vCPUs (AMD EPYC)."]}